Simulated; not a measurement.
{"formula": "KCu3Se2", "space_group": "C2/m", "property": "refractive index and optical absorption", "method": {"name": "r²SCAN by independent particles, moved to HSE06's gap, without excitons, local fields, phonons or spin–orbit coupling", "program": "dft", "known_error": "In our tests on 54 crystals with direct gaps over 1.2 eV, it missed the refractive index measured below the gap by 3% on average, while Abbe numbers were about a quarter too high, and absorption near the edge was often only half the measured."}, "notes": ["The onsets share the error of HSE06's gap. In our tests on 80 compounds of Cu or Ag, HSE06 missed the measured gap by 0.35 eV on average, and was usually too narrow.", "The remaining notes are on the crystal's structure and ground state.", "r²SCAN puts Cu's and Ag's filled d levels too high, so such a compound's gap is typically 0.6 to 1.1 eV too narrow, and can close."], "caution": "Some of these results are doubtful; see the notes after them.", "values": {"refractive_index_at_long_wavelengths": 2.79, "electronic_permittivity": 7.81, "refractive_index_at_589_nm": 3.19, "refractive_index_at_589_nm_by_polarisation": {"at 38° from c": 3.09, "at 16° from a": 3.2, "along b": 3.32}, "birefringence_at_long_wavelengths": 0.125, "birefringence_at_589_nm": 0.226, "abbe_number": null, "onset_of_direct_absorption_at_1_per_μm_eV": 1.13, "onset_above_band_gap_eV": 0.1, "onset_of_direct_absorption_at_10_per_μm_eV": 2.05, "direct_absorption_at_589_nm_per_μm": 11, "efficiency_of_an_ideal_solar_cell_0.5_μm_thick_by_direct_absorption_percent": 27.5}, "structure": {"cell": {"a": 15.172, "b": 3.995, "c": 8.4, "beta": 112.23}, "sites": [["K", "4i", 0.1356, 0, 0.0477], ["Cu", "4i", 0.0603, 0, 0.4135], ["Cu", "4i", 0.3106, 0, 0.5527], ["Cu", "4i", 0.4143, 0, 0.3775], ["Se", "4i", 0.1976, 0, 0.6878], ["Se", "4i", 0.4777, 0, 0.7663]], "relaxed_in": "r²SCAN", "starting_structure": "a calculated one from the Open Quantum Materials Database"}, "ground_state": {"method": "r²SCAN", "program": "dft", "energy_above_hull_meV_per_atom": 23, "magnetic_order": "none"}, "notes_on_the_results": {"notes": ["Every transition is moved up by 0.65 eV, which makes the least direct gap 1.06 eV, as in HSE06. The band gap in HSE06 is 1.04 eV, and without phonons nothing is absorbed between the two.", "The transition across r²SCAN's least direct gap, at Γ, is weak: its Kane energy 2|p|²/m is 0.51 eV, as a mean over polarisations. The first transition at that point whose mean Kane energy is 1 eV or more lies 0.69 eV higher.", "Some polarisation reaches 1 per μm at 1.08 eV, and at 1.53 eV all of them do, a spread of 0.45 eV. The first polarisation lies along b and the last nearly perpendicular to the ab plane, 90° apart.", "Up to 8 eV, the mean ε₂, smoothed, has peaks of 7.0 at 3.0 eV, 7.4 at 4.0 eV and 7.9 at 7.3 eV.", "Light of 589 nm lies above the direct gap, so the index there is the real part of a complex one, which we haven't tested and which can change fast with the wavelength. The mean index doesn't rise from 656 nm to 486, where it is 3.19 and 3.15, so it has no Abbe number.", "Sunlight (AM1.5G) offers 46.3 mA/cm² above the band gap of 1.04 eV, of which a film 500 nm thick on a mirror, with no reflection at its front, absorbs 40.3. With only the radiative loss of a perfect absorber with that gap, a film's efficiency would be 27.5%. That is as uncertain as the absorption near the edge.", "The shift exceeds the gap that it corrects, so the strength of the absorption near the edge is uncertain.", "The remaining notes are on the crystal's structure and ground state.", "Learned potentials relaxed some other structures of this formula and put them higher, and DFT didn't calculate them, so one may still be lower."]}, "run_times": {"this_property": ["HSE06 single point with band energies (12 atoms, 80 k-points, bands at 3 k-points): 61 s on 16 vCPUs (AMD EPYC).", "r²SCAN single point with independent-particle optics, 2 runs (12 atoms, 144 k-points): 38 s (1 k-point for the optics, 15 empty bands) and 21 min (46 empty bands) on 4 vCPUs (AMD EPYC).", "Together these used 1.7 vCPU-hours."]}}